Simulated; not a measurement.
{"formula": "Cs2RbMg2Br7", "space_group": "I4/mmm", "property": "band gap", "method": {"name": "HSE06, without phonons or spin–orbit coupling, but for the values that name the coupling", "program": "dft"}, "notes": ["Coordinates of k are in the reciprocal axes of the conventional cell."], "structure": {"cell": {"a": 5.327, "c": 28.028}, "sites": [["Cs", "4e", 0, 0, 0.1816], ["Rb", "2a", 0, 0, 0], ["Mg", "4e", 0, 0, 0.404], ["Br", "2b", 0, 0, 0.5], ["Br", "4e", 0, 0, 0.31], ["Br", "8g", 0, 0.5, 0.0916]], "relaxed_in": "r²SCAN+rVV10", "starting_structure": "a calculated one from the Alexandria database"}, "values": {"band_gap_eV": 4.5, "gap_type": "indirect", "valence_top_at": "zone-boundary point k = (0.5, 0, 0.5)", "conduction_bottom_at": "Γ", "least_direct_gap_eV": 4.82, "least_direct_gap_at": "Γ", "band_gap_with_spin_orbit_eV": 4.41}, "ground_state": {"method": "r²SCAN+rVV10", "program": "dft", "energy_above_hull_meV_per_atom": 27, "band_gap_eV": 4.06, "magnetic_order": "none"}, "notes_on_the_results": {"notes": ["The gap with spin–orbit coupling is HSE06's, less the 0.09 eV that the coupling takes from the gap in r²SCAN on this structure."], "on_the_method": {"known_error": "In our tests on ten ionic halides to which it gave 4 to 6 eV, HSE06 was 1.1 to 2.6 eV narrower than the measured band gap."}}, "run_times": {"this_property": ["HSE06 single point with band energies (12 atoms, 25 k-points, bands at 4 k-points): 17 s on 16 vCPUs (Intel Xeon).", "r²SCAN single point, 2 runs (12 atoms): 10 s (25 k-points) and 17 s (100 k-points) on 4 vCPUs (Intel Xeon).", "r²SCAN single point with band energies, 2 runs (12 atoms, 25 k-points): 14 s (bands at 20 k-points) and 19 s (bands at 30 k-points) on 4 vCPUs (Intel Xeon).", "r²SCAN+SOC single point with band energies (12 atoms, 25 k-points, with a search for the band edges over many further k-points): 11 s on 16 vCPUs (Intel Xeon).", "Together these used 11 vCPU-minutes.", "Of these, the runs added for a study of the band edges with spin–orbit coupling (methods run: r²SCAN, r²SCAN+SOC) used 6.9 vCPU-minutes.", "A calculation may also rest on runs that weren't added for it."]}}